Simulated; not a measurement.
{"step": "(CH3)3CNH2* → (CH3)3CNH* + H*", "face": "hexagonal MoSi₂(10-11)", "about": "Part of a network of reactions for the thermal atomic layer deposition of MoSi2 on itself. The slab was cut from the crystal at rev-vdW-DF2's lattice (a = 4.612, c = 6.600 Å), and is 6.8 Å thick, with its lowest 45% of atoms held and Si outermost. In rev-vdW-DF2 it had the lowest surface energy, by only 0.7%, of 24 endings of 6 low-index faces that aren't polar, each in its smallest cell, at chemical potentials midway between those of the film's equilibria with its two neighbouring solids. In rev-vdW-DF2's tests of this slab with Cl, CO and an adatom, a finer k-mesh than the energies' moved an energy of adsorption by up to 0.02 eV (1.5%), a wider cell (where the site was the same) by 0.02 eV (1.3%), and more held layers by 0.03 eV (2.0%), where the percentages are of those energies' mean size. The solid MoSi2 of a cycle's reactions is the usual form, against which this one's static energy is +0.028 eV an atom in rev-vdW-DF2. The film is taken to be this form of the crystal, though it may grow in another, or be amorphous.", "method": "Plane-wave PAW DFT in our DFT code. rev-vdW-DF2 made the structures and vibrations, from starts that learned potentials proposed, and r²SCAN+rVV10, optB88-vdW and RPBE are single points on those structures. optB88-vdW is close kin to rev-vdW-DF2, so their agreement shows little, and RPBE has no dispersion, so it binds large fragments too weakly. A star marks what is adsorbed. Each fragment is alone in its cell on a clean face, where a film that grows is crowded and rough. Energies are electronic, with no zero-point energy unless they say so. The slab is Mo18Si42, with its lowest 27 atoms held, in a cell of 1.07 nm² by 25 Å, with a dipole correction. Its k-mesh is 2×2 shifted for structures and 3×3 for energies, which are extrapolated from a Gaussian smearing of 0.2 eV. Each energy had a search for lower electronic states. rev-vdW-DF2's also tested for a magnet, and the other methods have spin only where it found one. Wavenumbers are with the slab held still, so by the reduced mass the stretch of a bond to one of its atoms is too low, by up to about half where that atom is much the lighter. Reactants and products are each at their lowest found, and apart, from runs that aren't among those timed here. Free molecules and solids were relaxed in rev-vdW-DF2 too, in cells and meshes of their own, and each method has one cutoff for them and the slab. Atoms count as bonded within 1.22 times the sum of their covalent radii plus 0.1 Å, and hollows of different stacking aren't told apart.", "search": "The learned potential PET-MAD began 18 scans and 40 guesses with the bonds half made, and refined the lowest, which it also tried at 24 other places. Another learned potential climbed from 32 copies of the lowest tops. DFT tried 4 of the lowest paths, and a lower one may exist. Moves between sites and conformers are taken to be faster than the step. One calculator jumped between all these structures, which is the likely cause of any warning on its trajectory's energy.", "known_errors": ["Against 15 barriers of small molecules on Ru, Rh, Ir and NiAl, derived from measurements (three are those of functionals that match molecular beams, one of them RPBE), the mean absolute error was 0.41 eV (46% of the mean size) in rev-vdW-DF2, 0.50 (55%) in r²SCAN+rVV10, 0.35 (39%) in optB88-vdW and 0.16 (18%) in RPBE. On average rev-vdW-DF2 put the 7 from the gas 0.56 eV (77%) too low, the 5 splittings on the surface 0.29 eV (31%) too low and the 3 recombinations 0.28 eV (22%) too high. In rev-vdW-DF2, 29 differences between them of over 0.2 eV (0.87 on average) were 58% off, and 86% had the right sign. So rev-vdW-DF2 missed our pass mark (0.2 eV and 25%, with differences under 50% off and 85% right in sign). RPBE met it. Trends between faces are barely tested. No measured case had a halogen, a precursor or a large ligand, or was on Mo or a silicide.", "A random 162 steps were searched again on PET-MAD alone, about three times as hard and from another seed. In rev-vdW-DF2 its top was over 0.1 eV lower (about 14% of a typical barrier) in 24, and that much higher in 11. Only 10 of the lower ones were converged saddles that lead to the products, and those were at most 0.5 eV lower.", "As a test of the program alone, VASP made r²SCAN+rVV10 single points on the same structures for 1099 steps of smaller fragments without spin. Its barriers differed from our DFT code's by a mean 0.004 eV (0.6% of their mean size), and by at most 0.03."], "outcome": "The top is a saddle that was converged on DFT's forces, with a negative curvature along its mode. DFT relaxations from its two sides gave the structures before and after it. Those could stop at 0.05 eV/Å, so either may be a shelf and no true minimum.", "top_above_the_reactants_eV": {"rev-vdW-DF2": 0.78, "r²SCAN+rVV10": 0.77, "optB88-vdW": 0.82, "RPBE": 1.05, "range": "0.28 eV, 33% of their mean size (0.05 eV without RPBE)"}, "top_above_the_free_molecule_eV": {"rev-vdW-DF2": -0.46, "r²SCAN+rVV10": -0.6, "optB88-vdW": -0.45, "RPBE": 0.76, "range": "1.36 eV, 240% of their mean size (0.15 eV without RPBE)", "signs": "differ, but only by RPBE's"}, "reaction_energy_eV": {"rev-vdW-DF2": -0.55, "r²SCAN+rVV10": -0.66, "optB88-vdW": -0.58, "RPBE": -0.24, "range": "0.42 eV, 83% of their mean size (0.11 eV without RPBE)", "signs": "agree"}, "rates": {"about": "By transition-state theory, at kT/h over the highest in free energy of the top and the two sides, with no tunnelling, diffusion or count of equivalent paths. Where two fragments meet, a constant is per site, and is to be multiplied by both coverages. The adsorbate's atoms vibrate harmonically on a rigid slab, with imaginary modes and those under 50 cm⁻¹ raised to that, which understates the entropy of what is loosely bound.", "°C": [200, 300, 400], "forward": {"rev-vdW-DF2_zero_point_change_to_the_top_eV": -0.21, "rev-vdW-DF2_prefactor_over_the_top_at_300_°C_per_s": "3.7e+12", "log10_rate_constant_per_s": {"rev-vdW-DF2": [6.4, 7.5, 8.3], "r²SCAN+rVV10": [6.5, 7.6, 8.4], "optB88-vdW": [6.0, 7.2, 8.0], "RPBE": [3.5, 5.2, 6.3], "range": [3.0, 2.4, 2.1], "range_without_RPBE": [0.5, 0.4, 0.4]}}, "backward": {"rev-vdW-DF2_zero_point_change_to_the_top_eV": -0.05, "rev-vdW-DF2_prefactor_over_the_top_at_300_°C_per_s": "1.5e+13", "log10_rate_constant_per_s": {"rev-vdW-DF2": [-0.6, 1.9, 3.6], "r²SCAN+rVV10": [-1.6, 1.1, 2.9], "optB88-vdW": [-1.3, 1.3, 3.1], "RPBE": [0.0, 2.3, 4.0], "range": [1.6, 1.2, 1.1], "range_without_RPBE": [1.0, 0.8, 0.7]}}, "from_the_gas": {"about": "Of an ideal gas that is trapped at every collision, and then either leaves or takes this step, on 15 sites a nm².", "collisions_per_site_and_s_at_10_Pa": [9400.0, 8600.0, 7900.0], "log10_chance_per_collision": {"rev-vdW-DF2": [0.0, -0.3, -0.7], "r²SCAN+rVV10": [0.0, 0.0, -0.1], "optB88-vdW": [0.0, -0.3, -0.7], "RPBE": [-12.0, -10.7, -9.7], "range": [12.0, 10.7, 9.6], "range_without_RPBE": [0.0, 0.3, 0.6]}}}, "in_rev-vdW-DF2": {"apart": {"(CH3)3CNH2*": "N to 1 Si", "(CH3)3CNH*": "N to 1 Mo and 1 Si", "H*": "H to 1 Mo and 1 Si"}, "along_the_path": {"before": {"eV_against_the_top_on_the_structures_mesh": -0.47, "parting_N14–H15_Å": 1.05, "bonded": "N to 1 Si"}, "top": {"eV_against_the_top_on_the_structures_mesh": 0.0, "parting_N14–H15_Å": 1.41, "bonded": "N to 1 Mo and 1 Si; H to 1 Mo"}, "after": {"eV_against_the_top_on_the_structures_mesh": -0.86, "parting_N14–H15_Å": 2.35, "bonded": "N to 1 Mo and 1 Si; H to 1 Mo and 1 Si"}}, "at_the_top": {"bonds_to_the_slab_Å": {"N14–Si(s)": [1.89], "N14–Mo(s)": [2.54], "H15–Mo(s)": [1.86]}, "own_bonds_Å": {"C1–C5": 1.53, "C5–C6": 1.53, "C5–C10": 1.53, "C5–N14": 1.53}, "bader_charge_e": -0.46, "bader_charges_e": {"C1": 0.01, "C5": 0.29, "C6": 0.01, "C10": 0.01, "N14": -1.27}, "work_function_eV": {"clean": 5.07, "with_it": 4.02}, "d_band_centre_of_the_bonded_atoms_when_clean_eV": -0.1, "largest_move_of_a_slab_atom_Å": 0.67, "wavenumbers_cm-1": "1204i 53 67 88 168 215 230 241 285 294 360 370 457 479 539 642 734 833 903 911 923 935 1005 1019 1151 1170 1216 1314 1352 1355 1382 1420 1422 1427 1445 1449 1458 1591 2927 2931 2939 2995 2999 3008 3012 3015 3020 3060", "structure_Å": "C1 0.00 0.00 2.71; H2 0.52 0.83 2.21; H3 0.16 0.11 3.80; H4 0.46 -0.95 2.39; C5 -1.50 0.01 2.41; C6 -2.19 -1.17 3.10; H7 -3.27 -1.18 2.88; H8 -2.06 -1.09 4.18; H9 -1.76 -2.13 2.76; C10 -2.12 1.34 2.84; H11 -1.99 1.45 3.93; H12 -1.64 2.19 2.35; H13 -3.20 1.37 2.62; N14 -1.67 -0.18 0.90; H15 -1.49 1.12 0.40; H16 -0.98 -0.91 0.63; Mo(s) -0.60 0.77 -1.19; Si(s) -3.32 -0.73 0.15"}}, "notes": ["No barrier was sought between the gas and its adsorbed state."], "run_times": ["a search for a fragment's poses with the learned potential PET-MAD (76 atoms): 486 s on 16 vCPUs (AMD EPYC).", "a search for a step's saddles with the learned potential PET-MAD (76 atoms): 627 s on 16 vCPUs (AMD EPYC).", "rev-vdW-DF2 search for a saddle and its ends in our DFT code, with the learned potential PET-MAD choosing the steps, 2 runs (76 atoms): 307 to 547 s each on 16 vCPUs (AMD EPYC, Intel Xeon).", "rev-vdW-DF2 relaxation of a slab in our DFT code (60 atoms): 35 s on 16 vCPUs (Intel Xeon).", "rev-vdW-DF2 single point on a slab in our DFT code, with a search for lower electronic states, 3 runs (60 to 76 atoms): 21 to 396 s each on 16 vCPUs (AMD EPYC, Intel Xeon).", "r²SCAN+rVV10 single point on a slab in our DFT code, with a search for lower electronic states, 2 runs (60 to 76 atoms): 94 to 120 s each on 16 vCPUs (Intel Xeon).", "optB88-vdW single point on a slab in our DFT code, with a search for lower electronic states, 2 runs (60 to 76 atoms): 30 to 38 s each on 16 vCPUs (AMD EPYC, Intel Xeon).", "RPBE single point on a slab in our DFT code, with a search for lower electronic states, 2 runs (60 to 76 atoms): 33 to 40 s each on 16 vCPUs (Intel Xeon).", "searches for saddles and their ends with a learned potential, and not DFT (76 atoms): 20 s on one shared H100.", "rev-vdW-DF2 force constants of an adsorbate by finite differences in our DFT code, 3 runs (76 atoms): 457 to 604 s each on 16 vCPUs (AMD EPYC, Intel Xeon)."]}